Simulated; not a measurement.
{"formula": "Sc6PtSb2", "space_group": "P-62m", "property": "magnetic moments under pressure", "method": {"name": "r²SCAN, from cells of slightly less and more volume with the shape and atoms relaxed, at 0 K", "program": "dft", "known_error": "In our tests of r²SCAN on three strongly magnetic metals, the net moment's fall with pressure was within 12% of the measured one in two of them, but three times too small in YFe₂, and in 29 crystals whose d ln m/d ln V was 1 or more, another meta-GGA found no magnetic order in half, and typically differed by a factor of two in the rest."}, "notes": ["The values leave out spin–orbit coupling.", "The remaining notes are on the crystal's structure and ground state.", "r²SCAN can give a metal moments that are too large, or that the real one lacks, and can choose the wrong order."], "structure": {"cell": {"a": 7.725, "c": 3.93}, "sites": [["Sc", "3f", 0.3978, 0, 0], ["Sc", "3g", 0.7573, 0, 0.5], ["Pt", "1a", 0, 0, 0], ["Sb", "2d", "1/3", "2/3", 0.5]], "relaxed_in": "r²SCAN", "starting_structure": "a calculated one from the Open Quantum Materials Database"}, "values": {"log_moment_slope_with_log_volume": 0.51, "hydrostatic_bulk_modulus_GPa": 81.9}, "ground_state": {"method": "r²SCAN", "program": "dft", "energy_above_hull_meV_per_atom": 20, "magnetic_order": "ferromagnetic"}, "notes_on_the_results": {"notes": ["With 2% less and more volume (steps of 0.02 in ln V), and the shape and atoms relaxed, in the same magnetic order, the pressure changes by +1.71 and −1.57 GPa, which is a bulk modulus of 81.9 GPa. Each 1% of volume changes a by 0.28% and c by 0.44%.", "The integral of the spin density's size, which is 0.50 μB per atom, changes by −1.06% when squeezed and by +0.99% when stretched, so d ln m/d ln V is 0.51. The net moment changes by −0.036 and +0.033 μB per formula unit."]}, "run_times": {"this_property": ["r²SCAN relaxation in a fixed cell, 5 runs (9 atoms, 637 k-points, spin-polarised): from 23 s (1 step) to 49 s (4 steps) on 16 vCPUs (AMD EPYC), summing to 3.0 min."]}}